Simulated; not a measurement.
{"formula": "PbICl", "space_group": "Pnma", "property": "spin–orbit splittings at the band edges", "method": {"name": "r²SCAN with spin–orbit coupling", "program": "dft", "known_error": "In our tests on 11 semiconductors with no atom heavier than tellurium, r²SCAN's split-off energies were typically 5% under the measured ones (in Carrier and Wei, arXiv:cond-mat/0403409), while its gaps are usually too narrow, and its spin splittings have had only one test against measurement (Sakano et al., arXiv:1205.3005)."}, "notes": ["The bands, and so the gap, were made self-consistent with spin–orbit coupling, with no atom moved.", "The crystal has an inversion, which with time reversal keeps every level twofold, so no band's spins are split.", "Coordinates of k are in the reciprocal axes of the conventional cell.", "The remaining notes are on the crystal's structure and ground state.", "Without spin–orbit coupling, the gap in r²SCAN+rVV10 of a halide of Tl or Pb is typically about 10% too narrow.", "With spin–orbit coupling a gap in r²SCAN+rVV10 is usually too narrow, so it needn't be nearer the real one than the gap without."], "caution": "The crystal's structure or ground state is in some doubt; see the notes after the results.", "values": {"r²SCAN_gap_without_the_coupling_eV": 3.14, "r²SCAN_gap_with_the_coupling_eV": 2.36, "valence_top_at": "Γ", "conduction_bottom_at": "near k = (0, 0, 0.38)", "valence_spin_splitting_meV": 0, "valence_spin_splitting_coefficient_α_eV_Å": 0, "conduction_spin_splitting_meV": 0, "conduction_spin_splitting_coefficient_α_eV_Å": 0}, "structure": {"cell": {"a": 8.177, "b": 4.59, "c": 9.634}, "sites": [["Pb", "4c", 0.2069, 0.25, 0.1237], ["I", "4c", 0.4689, 0.25, 0.8304], ["Cl", "4c", 0.3598, 0.25, 0.4405]], "relaxed_in": "r²SCAN+rVV10", "starting_structure": "a calculated one from the Materials Project"}, "ground_state": {"method": "r²SCAN+rVV10", "program": "dft", "energy_above_hull_meV_per_atom": 0, "magnetic_order": "none"}, "notes_on_the_results": {"notes": ["Without the coupling, neither edge is a threefold level that lies clear of the other bands, so no split-off energy is given.", "The remaining notes are on the crystal's structure and ground state.", "Learned potentials relaxed some other structures of this formula and put them higher, and DFT didn't calculate them, so one may still be lower."]}, "run_times": {"this_property": ["r²SCAN single point, 2 runs (12 atoms): 11 s (45 k-points) and 16 s (108 k-points) on 4 vCPUs (AMD EPYC).", "r²SCAN single point with band energies, 2 runs (12 atoms, 45 k-points): 7 s (bands at 47 k-points) and 11 s (bands at 68 k-points) on 16 vCPUs (AMD EPYC).", "r²SCAN single point with band energies, 2 runs (12 atoms, 45 k-points): 14 s (bands at 10 k-points) and 18 s (bands at 39 k-points) on 4 vCPUs (AMD EPYC).", "r²SCAN+SOC single point with band energies (12 atoms, 45 k-points, with a search for the band edges over many further k-points): 17 s on 16 vCPUs (AMD EPYC).", "Together these used 13 vCPU-minutes."]}}